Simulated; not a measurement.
{"formula": "HfRh6Ga", "space_group": "P4/mmm", "property": "relaxed structure and formation energy", "method": {"name": "r²SCAN", "program": "dft", "known_error": "On alloys and other crystals with few anions or none in our tests, it missed measured formation enthalpies by 0.05 eV per atom and volumes by 1.5% on average. Its competing phases and elements may have used any of our builds. Put on one zero, their energies agreed within 0.13 meV per atom in nine of ten, but about one magnetic run in fifty ended in another state."}, "notes": ["A learned potential took the relaxation's first steps, and DFT finished it. No distortion of lower symmetry was looked for, except any that an order of spins or orbitals brings, so the crystal may be unstable against one.", "The values with spin–orbit coupling rest on a further run, with no atom moved. All the others leave it out.", "The hull is built from a list of measured and predicted phases of these elements, in the same method. Most of those were relaxed by a learned potential and then loosely by DFT, which in a few left the potential's cell as it was.", "In our tests the cohesive energies of 22 transition metals missed by 0.4 eV per atom on average, and a compound carries its elements' errors in proportion.", "The states at the Fermi level are averaged over about 0.1 eV.", "A label such as Rh1 counts that element's sites, in the structure's order.", "The formation energy is relative to hcp Hf, fcc Rh and α-Ga.", "Our list of phases has no other structure of this formula, so none was compared."], "structure": {"cell": {"a": 5.482, "c": 3.842}, "sites": [["Hf", "1a", 0, 0, 0], ["Rh", "2f", 0, 0.5, 0], ["Rh", "4k", 0.2573, 0.2573, 0.5], ["Ga", "1c", 0.5, 0.5, 0]], "relaxed_in": "r²SCAN", "before_relaxation": {"source": "a calculated one from the Alexandria database", "space_group": "P4/mmm", "cell": {"a": 5.537, "c": 3.869}, "sites": [["Hf", "1a", 0, 0, 0], ["Rh", "2f", 0, 0.5, 0], ["Rh", "4k", 0.2566, 0.2566, 0.5], ["Ga", "1c", 0.5, 0.5, 0]]}}, "values": {"formation_energy_eV_per_atom": -0.541, "energy_above_hull_meV_per_atom": 31, "cohesive_energy_eV_per_atom": 5.77, "band_gap_eV": 0.0, "states_at_fermi_level_per_eV_per_atom": 0.78, "unenhanced_sommerfeld_coefficient_mJ_per_K2_per_mol_of_atoms": 1.84, "density_g_per_cm3": 12.45, "volume_Å3_per_atom": 14.43, "magnetic_order": "none", "formation_energy_with_spin_orbit_eV_per_atom": -0.541, "band_gap_with_spin_orbit_eV": 0.0, "states_at_fermi_level_with_spin_orbit_per_eV_per_atom": 0.77, "dimensions_of_bonding": 3, "is_polar": false, "nearest_neighbours_Å": {"Rh–Rh": 2.66, "Rh–Ga": 2.69, "Hf–Rh": 2.74}, "neighbours": {"Hf": "12 Rh (4 at 2.74 and 8 at 2.77 Å) [cuboctahedron]", "Rh1": "8 Rh at 2.73 Å, 2 Hf at 2.74 Å and 2 Ga at 2.74 Å [cuboctahedron]", "Rh2": "8 Rh (2 at 2.66, 4 at 2.73 and 2 at 2.82 Å), 2 Ga at 2.69 Å and 2 Hf at 2.77 Å [cuboctahedron]", "Ga": "12 Rh (8 at 2.69 and 4 at 2.74 Å) [cuboctahedron]"}, "shortest_distances_of_other_pairs_Å": {"Hf–Hf": 3.84, "Ga–Ga": 3.84, "Hf–Ga": 3.88}, "lowest_mixture_of_other_formulas": [{"formula": "HfRh3", "space_group": "Pm-3m", "share_of_atoms": 0.5, "formation_energy_eV_per_atom": -0.779, "structure_is_from": "the Materials Project"}, {"formula": "Rh2Ga", "space_group": "Pnma", "share_of_atoms": 0.375, "formation_energy_eV_per_atom": -0.487, "structure_is_from": "Alexandria"}, {"formula": "Rh", "share_of_atoms": 0.125}], "energy_above_that_mixture_meV_per_atom": 31}, "notes_on_the_results": {"notes": ["No lower state came from starting with parallel or opposed spins."]}, "run_times": {"relaxation_and_ground_state": ["The learned potential PET-MAD, first guess at the structure, which DFT may not use (8 atoms): 7 s on 4 vCPUs (AMD EPYC).", "r²SCAN single point, 17 runs: from 8 s (8 atoms, 300 k-points, light settings) to 42 s (16 atoms, 150 k-points, spin-polarised, light settings) on 4 vCPUs (Intel Xeon), summing to 5.3 min.", "r²SCAN relaxation (8 atoms, 320 k-points, 6 steps): 15 s on 4 vCPUs (Intel Xeon).", "r²SCAN single point with band energies (8 atoms, 350 k-points, bands at 194 k-points): 14 s on 4 vCPUs (Intel Xeon).", "r²SCAN single point with density of states (8 atoms, 250 k-points, 2,000-point k-mesh for the density of states): 21 s on 4 vCPUs (Intel Xeon).", "r²SCAN+SOC single point with density of states (8 atoms, 250 k-points, 2,000-point k-mesh for the density of states): 31 s on 16 vCPUs (Intel Xeon).", "Together these used 33 vCPU-minutes."]}}